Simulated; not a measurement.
{"formula": "ZnGa5Al4", "space_group": "C2/m", "property": "plasma frequency and Fermi velocity", "method": {"name": "r²SCAN", "program": "The DFT code and BoltzTraP2 26.3.1", "known_error": "In our tests on 28 metals, its plasma frequencies missed the measured ones by 13% in the median and were mostly too high, most of all in the magnets Fe and FeSn, at 1.7 and 2.6 times the measured."}, "notes": ["BoltzTraP2 interpolated the bands from 14198 irreducible k-points. The sums over the Fermi surface are at 300 K, without spin–orbit coupling. The plasma frequency is Drude's, unscreened. All electrons are taken to have one mean free path λ, which isn't calculated. Correlations that make electrons heavier are left out."], "values": {"plasma_frequency_eV": 8.28, "rms_fermi_velocity_1e5_m_per_s": 11.4, "resistivity_times_mean_free_path_1e-16_ohm_m2": 8.59, "lowest_plasma_frequency_eV": 7.33, "highest_plasma_frequency_eV": 8.77, "resistivity_times_mean_free_path_along_best_axis_1e-16_ohm_m2": 7.74, "resistivity_times_mean_free_path_along_worst_axis_1e-16_ohm_m2": 10.4}, "structure": {"cell": {"a": 13.961, "b": 3.899, "c": 7.718, "beta": 122.05}, "sites": [["Zn", "2a", 0, 0, 0], ["Ga", "2c", 0, 0, 0.5], ["Ga", "4i", 0.3264, 0, 0.3586], ["Ga", "4i", 0.3292, 0, 0.8092], ["Al", "4i", 0.1643, 0, 0.915], ["Al", "4i", 0.4975, 0, 0.7491]], "relaxed_in": "r²SCAN", "starting_structure": "a calculated one from the Alexandria database"}, "ground_state": {"method": "r²SCAN", "program": "dft", "energy_above_hull_meV_per_atom": 111, "magnetic_order": "none"}, "notes_on_the_results": {"notes": ["The plasma frequency is 8.77 eV at 17° from the normal to the bc plane, 8.68 along b and 7.33 at 17° from c, with a root mean square of 8.28. On their own k-mesh, these sums have 0.36 states per eV and atom at the Fermi level.", "The resistivity times λ is 7.74 × 10⁻¹⁶ Ω m² at 16° from the normal to the bc plane, 8.06 along b and 10.4 at 16° from c, with a harmonic mean of 8.59.", "The remaining notes are on the crystal's structure and ground state.", "The crystal's relaxation began in space group P-1 with 10 atoms in the primitive cell, and ended within 0.03 Å of the higher symmetry of space group C2/m."]}, "run_times": {"this_property": ["r²SCAN single point with band energies, 17 runs (10 atoms, 288 k-points): from 12 s (bands at 211 k-points) to 36 s (bands at 1,730 k-points) on 16 vCPUs (AMD EPYC), summing to 7.2 min.", "BoltzTraP2, band interpolation and Boltzmann transport, 3 runs (10 atoms, 8 bands): from 15 s (211 irreducible k-points) to 21 s (1,730 irreducible k-points) on 4 vCPUs (Intel Xeon), summing to 51 s.", "BoltzTraP2, band interpolation and Boltzmann transport, 2 runs (10 atoms, 8 bands): 65 s (5,204 irreducible k-points) and 17 min (14,198 irreducible k-points) on 32 vCPUs.", "Together these used 12 vCPU-hours."]}}